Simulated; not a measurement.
{"formula": "FeSc2TiO6", "space_group": "P1", "property": "altermagnetism and spin splitting", "method": {"name": "r²SCAN+U (U = 2.5 eV on Fe and 1.4 eV on Ti)", "program": "dft", "known_error": "Its classing of a given order agreed with a second analysis for all 137 antiferromagnets in our tests, so it is as sure as the calculated order and structure."}, "notes": ["These values belong to the calculated collinear order, which may well not be the real one, and another order would have others.", "In the calculated order, spins are opposed in half of the Fe–Fe pairs at 5.23 Å and in all at 5.26 Å. The real crystal's pattern can be another.", "The remaining notes are on the crystal's structure and ground state.", "In our tests on oxides, the gap in r²SCAN with a U missed measured ones by 0.5 eV on average, and was about as often too wide as too narrow.", "r²SCAN+U can choose the wrong magnetic order, or give one to a crystal that really has none."], "values": {"is_altermagnet": false, "largest_spin_moment_within_a_sphere_μB": 3.38}, "structure": {"cell": {"a": 5.223, "b": 5.236, "c": 5.545, "alpha": 117.22, "beta": 90.99, "gamma": 119.59}, "sites": [["Fe", "1a", 0, 0, 0], ["Sc", "1a", 0.2163, 0.4323, 0.6403], ["Sc", "1a", 0.7182, 0.436, 0.14], ["Ti", "1a", 0.5098, 0.0167, 0.5169], ["O", "1a", 0.1431, 0.5616, 0.3366], ["O", "1a", 0.3226, 0.2151, 0.8153], ["O", "1a", 0.4086, 0.196, 0.3259], ["O", "1a", 0.6124, 0.9241, 0.8226], ["O", "1a", 0.7854, 0.9231, 0.3365], ["O", "1a", 0.8976, 0.4973, 0.8127]], "relaxed_in": "r²SCAN+U (U = 2.5 eV on Fe and 1.4 eV on Ti)", "starting_structure": "a calculated one from the Alexandria database"}, "ground_state": {"method": "r²SCAN+U", "program": "dft", "energy_above_hull_meV_per_atom": 24, "magnetic_order": "antiferromagnetic"}, "notes_on_the_results": {"notes": ["It isn't an altermagnet, since a translation takes one spin's atoms to the other's, which makes the two spins' bands the same at every k-point. None of the orders that were searched is one."]}}